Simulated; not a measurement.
{"formula": "Al2TiO5", "space_group": "Cmc2_1", "property": "effective masses", "method": {"name": "r²SCAN without spin–orbit coupling or phonons, as the bare bands' conductivity masses, averaged over each edge's carriers at 300 K", "program": "The DFT code and BoltzTraP2 26.3.1", "known_error": "We have no test on bands as narrow as its electrons', whose masses depend strongly on the functional, and whose real carriers often hop as small polarons, while in our tests the holes' masses of nine semiconductors were 13% off HSE06's."}, "notes": ["A carrier's mass is the harmonic mean over directions.", "The distance to the next band is the least at one k-point, among the states within 0.1 eV of the edge.", "Values are capped at 50 mₑ. A heavier mass is only rough, and the interpolation's noise can make it far too light.", "Coordinates of k are in the reciprocal axes of the conventional cell.", "The remaining notes are on the crystal's structure and ground state.", "In a wide-gap oxide of Ti, V, Nb, Ta, Mo or W, the gap in r²SCAN is typically 0 to 15% below the measured edge of absorption, by our tests."], "caution": "Some of these results are doubtful; see the notes after them.", "values": {"electron_mass_mₑ": 3.6, "electron_masses_by_direction_mₑ": {"along a": 1.4, "along b": 10, "along c": "over 50"}, "electron_density_of_states_mass_mₑ": 7.7, "effective_density_of_conduction_states_at_300_K_per_cm3": 5.3e+20, "conduction_bottom_at": "zone-boundary point k = (0, 1, 0)", "distance_to_the_next_conduction_band_eV": 0.0, "hole_mass_mₑ": 2.6, "hole_masses_by_direction_mₑ": {"along c": 1.6, "along b": 2.6, "along a": 5.9}, "hole_density_of_states_mass_mₑ": 5.4, "effective_density_of_valence_states_at_300_K_per_cm3": 3.2e+20, "valence_top_at": "near k = (0.15, 0, 0)", "distance_to_the_next_valence_band_eV": 0.0}, "structure": {"cell": {"a": 3.624, "b": 9.444, "c": 9.525}, "sites": [["Al", "4a", 0, 0.1423, 0], ["Al", "4a", 0, 0.1901, 0.3235], ["Ti", "4a", 0, 0.1263, 0.6311], ["O", "4a", 0, 0.0438, 0.449], ["O", "4a", 0, 0.0594, 0.1808], ["O", "4a", 0, 0.2464, 0.8238], ["O", "4a", 0, 0.307, 0.4955], ["O", "4a", 0, 0.3181, 0.1501]], "relaxed_in": "r²SCAN", "starting_structure": "a calculated one from the Alexandria database"}, "ground_state": {"method": "r²SCAN", "program": "dft", "energy_above_hull_meV_per_atom": 34, "magnetic_order": "none"}, "notes_on_the_results": {"notes": ["Electrons, whose edge lies at the zone-boundary point k = (0, 1, 0): 1.38 mₑ along a, 10.2 along b and 58 along c, with a harmonic mean of 3.57. Their density-of-states mass, with all bands and valleys, is 7.66 mₑ. At the edge's own wavevector, the next band lies 0.03 eV higher. Among the states within 0.1 eV of the edge, that vertical distance falls to zero.", "HSE06 puts the valence top at Γ, so the holes' masses may differ from these.", "The remaining notes are on the crystal's structure and ground state.", "Another structure of this formula, one from the Materials Project in space group Cmcm, lies 12 meV per atom below the crystal."]}, "run_times": {"this_property": ["r²SCAN single point with band energies, 2 runs (16 atoms, 80 k-points): 9 s (bands at 1 k-point) and 18 s (bands at 68 k-points) on 4 vCPUs (AMD EPYC).", "r²SCAN single point with band energies, 4 runs (16 atoms, 80 k-points): from 12 s (bands at 287 k-points) to 17 s (bands at 249 k-points) on 16 vCPUs (AMD EPYC), summing to 60 s.", "BoltzTraP2, band interpolation and Boltzmann transport (16 atoms, 9 bands, 564 irreducible k-points): 7 s on 4 vCPUs (Intel Xeon).", "Together these used 18 vCPU-minutes."]}}